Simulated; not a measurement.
{"formula": "HgIn2Te4", "space_group": "I-4", "property": "the band gap in LAK, TASK, mTASK or HLE17, semilocal stand-ins for a hybrid", "method": {"name": "a meta-GGA made for gaps, starting from the crystal as relaxed in r²SCAN+rVV10", "program": "VASP 6.6.1", "settings": {"functional": "mTASK"}, "run_in": "mTASK", "in_general": "Each meta-GGA is self-consistent on the ground state's structure and magnetic order, without spin–orbit coupling. In our tests against measured gaps, mean errors for s–p semiconductors and wide-gap insulators were: TASK +0.1 and −0.5 eV, mTASK +0.4 and +0.5, LAK −0.2 and −2.4, HLE17 −0.3 and −1.7, and r²SCAN −0.6 and −2.5. All were low for oxides with empty d shells, and TASK averaged −0.7 in oxides and fluorides. VASP gives the levels, and our own scripts find the band edges. Any check in GPAW calls Libxc through a wrapper of our own for LAK and HLE17, and makes some of its PAW files afresh.", "caveats": ["Two orderings of Hg and In have been reported. This is the one in I-4, and the one in I-42m is calculated apart."]}, "values": {"band_gap_in_mTASK_in_eV": 1.66, "excess_of_the_least_direct_gap_over_the_band_gap_in_mTASK_in_eV": 0}, "structure": {"cell": {"a": 6.284, "c": 12.457}, "sites": [["Hg", "2a", 0, 0, 0], ["In", "2b", 0, 0, 0.5], ["In", "2c", 0, 0.5, 0.25], ["Te", "8g", 0.2221, 0.2732, 0.6383]], "relaxed_in": "r²SCAN+rVV10", "starting_structure": "a measured one from the Crystallography Open Database"}, "notes_on_the_results": {"notes": ["Band gap in mTASK, by VASP, on the structure that r²SCAN+rVV10 gave: 1.66 eV, direct, at Γ.", "Band gap in r²SCAN+rVV10 itself, by our DFT code in the ground state: 0.96 eV, direct, at Γ."]}, "run_times": {"this_calculation": ["VASP, mTASK ground state and band-edge search (7 atoms, 75 k-points): 4.6 min on 16 vCPUs (AMD EPYC)."]}}